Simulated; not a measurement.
{"formula": "CdGa2I2Br2", "space_group": "C2/m", "property": "electric field gradients and quadrupole couplings", "method": {"name": "r²SCAN+rVV10", "program": "dft", "known_error": "In our tests on 74 crystals, 83 quadrupole couplings of various elements lay typically 10% from the measured ones, and within 25% four times in five, though small ones can be far off."}, "notes": ["The gradients are for atoms at rest. Vzz is the tensor's principal value of largest size. A coupling is the size of eQVzz/h, for the isotope's tabulated quadrupole moment Q (Stone, IAEA, INDC(NDS)-0833, 2021).", "Spin–orbit coupling is left out, which can move the gradients at and beside I. In our tests it moved some heavy elements' by next to nothing, and Bi's in Bi₂Se₃ by over half.", "The remaining notes are on the crystal's structure and ground state.", "The gap of a halide in r²SCAN+rVV10 is typically 25 to 35% too narrow, by our tests."], "values": {"sites": {"Cd": {"Vzz_1e21_V_per_m2": 1.56, "asymmetry": 0.22}, "Ga": {"Vzz_1e21_V_per_m2": -2.04, "asymmetry": 0.17, "isotope": "69Ga", "quadrupole_coupling_size_MHz": 8.44, "highest_NQR_line_MHz": 4.24}, "I": {"Vzz_1e21_V_per_m2": -22.7, "asymmetry": 0.38, "isotope": "127I", "quadrupole_coupling_size_MHz": 378, "highest_NQR_line_MHz": 110}, "Br": {"Vzz_1e21_V_per_m2": 11.7, "asymmetry": 0.06, "Vzz_axis": "towards a neighbouring Cd", "isotope": "79Br", "quadrupole_coupling_size_MHz": 87.7, "highest_NQR_line_MHz": 43.9}}}, "structure": {"cell": {"a": 14.702, "b": 4.237, "c": 8.441, "beta": 120.39}, "sites": [["Cd", "2a", 0, 0, 0], ["Ga", "4i", 0.1308, 0, 0.5391], ["I", "4i", 0.4513, 0, 0.1933], ["Br", "4i", 0.2101, 0, 0.2892]], "relaxed_in": "r²SCAN+rVV10", "starting_structure": "a calculated one from the Alexandria database"}, "ground_state": {"method": "r²SCAN+rVV10", "program": "dft", "energy_above_hull_meV_per_atom": 91, "magnetic_order": "none"}, "notes_on_the_results": {"notes": ["By Löwdin's projections, Br's p orbital along the axis of Vzz holds 1.76 electrons, and the two across it 1.80 each on average. These counts move charge from anions to cations, so they compare only between sites with like neighbours, and to about 0.03 electron. In our tests an imbalance of under 0.2 electron followed the gradient poorly."]}, "run_times": {"this_property": ["r²SCAN+rVV10 single point with electric field gradients (7 atoms, 189 k-points): 34 s on 4 vCPUs (Intel Xeon).", "r²SCAN+rVV10 single point (7 atoms, 189 k-points): 45 s on 4 vCPUs (Intel Xeon).", "Together these used 5.3 vCPU-minutes."]}}